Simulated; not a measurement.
{"material": "amorphous SiO₂/largely crystalline HfO₂ with an oxide layer of 75% V and 25% Y", "family": "dipole layers between amorphous silica and largely crystalline hafnia", "design": {"dopant": "V", "codopant": "Y", "share": 25}, "added_cations_1e14_per_cm2": {"V": 5.44, "Y": 1.81}, "method": "Learned potentials made this structure. NEP89 quenched the two films, and PET-MAD relaxed them, and then, with every mass set to 25 u, melted the middle of the stack at 5000 K, held it at 3200 K for 4.5 ps, cooled it to 1400 K in 9 ps and then to 100 K, and relaxed it. r²SCAN at 500 eV (PAW, Γ point, dipole correction) then relaxed it for up to 12 steps, towards 0.12 eV/Å. Atoms tagged 0 stayed where the potentials put them, and those tagged 2 moved as one body. The undoped stacks' and crystalline oxides' values were calculated beforehand in the DFT code, with the same PAW files. A threshold shift is the vacuum step of a blank, which is the same stack with a layer of HfO₂, less this stack's.", "check_against_measurements": "This method missed its check: for six elements, differences between mean shifts were 0.32 V off, where 0.25 was allowed and predicting no change gives 0.44. That supports a large change's direction, and not its size. The other quantities are unchecked. No measured shift was compared for V. Measured with Y alone, in other stacks: −0.14 V for 0.1 nm of its oxide, and −0.22 V for 0.7 nm (Zheng et al., IEEE Transactions on Electron Devices, 2022).", "limits": "There is no silicon channel, gate metal or fixed charge, and the layer was put at the interface by hand. The potentials have no explicit long-range electrostatics. PET-MAD's energies favour large dipoles more than r²SCAN's do, so it probably exaggerates differences between layers. The slab's free faces can set its gap. The melt's height is fixed by an assumed volume for each oxide, which the added thickness mostly repeats.", "note": "This is one small glass. Its step scatters from glass to glass by 0.6 to 1.2 V, depending on the layer, so only the mean of many is a prediction. A state's shares are as the DFT code divides it among the atoms, and another division would give other shares.", "zero_of_the_shifts": "The blank only adds HfO₂ to HfO₂, which should shift nothing, yet its vacuum step lies 0.26 ± 0.05 V from that of the stack with no layer, for an unknown cause. So the zero of these shifts is unsure by about that much, and those from the blank were mostly more negative than the measured ones.", "threshold_shift_of_all_cells_V": {"mean": -0.318, "standard_error": 0.074, "cells": 126, "mean_from_the_stack_with_no_layer": -0.05}, "r2SCAN": {"vacuum_step_hafnia_less_silica_eV": -1.668, "slab_gap_eV": 1.283, "highest_filled_state_shares": {"Si": 0.02, "O": 0.93, "Hf": 0.03, "V": 0.01, "Y": 0.01}, "lowest_empty_state_shares": {"Si": 0.0, "O": 0.23, "Hf": 0.02, "V": 0.75, "Y": 0.0}, "threshold_shift_V": -0.424, "largest_force_left_eV_per_angstrom": 0.109, "dopants": {"V": {"effective_coordination_number": 3.97, "oxygen_bond_angstrom": 1.733, "share_of_its_oxygens_on_Si": 0.08, "share_of_its_oxygens_on_Hf": 0.67}, "Y": {"effective_coordination_number": 5.83, "oxygen_bond_angstrom": 2.278, "share_of_its_oxygens_on_Si": 0.0, "share_of_its_oxygens_on_Hf": 0.71}}, "Si_O_Si_bridges": 46, "oxygens_on_one_Si": 4, "O_O_bonds": 0}, "structure_from_the_learned_potentials": {"cell_angstrom": [10.5, 10.5, 30.0], "elements": "Si O Si Si Si O O O O Si O O Si O O O O O Si O O Si O O Si Si O Si O Si O O O O Si O O Si O Si O O O Si Si O Si Si Si O Si O O O Si O O O O O O O O Si O O O O O Si O O O Hf Hf Hf Hf Hf Hf O Hf O Hf O O O O O Hf Hf O O O O Hf O O O Hf O O O O O Hf O O O O Hf Hf Hf Hf O O O O O O O O Hf O Hf O O O Hf O O O O Hf O O O O Hf O Hf O O Hf O O V O O V O V V O O O O Y V O O O O O O O O O Y O V", "tags": "11110110001110111110001100100110001001000111100100111100011001000011011112122121111121212221122221111212121121221211221111211221112211222222122211111111111111111111111111", "positions_angstrom": [[8.22, 8.883, 11.9], [9.146, 10.183, 12.16], [5.141, 4.988, 11.838], [2.295, 7.308, 9.555], [8.864, 7.868, 6.441], [10.198, 2.105, 11.857], [1.698, 6.035, 10.373], [5.533, 2.681, 6.778], [7.373, 4.471, 6.139], [2.384, 2.802, 8.994], [10.074, 4.641, 15.811], [9.335, 4.022, 10.372], [7.559, 6.248, 13.262], [10.433, 10.126, 8.669], [4.54, 9.937, 10.377], [8.748, 1.135, 9.915], [8.641, 8.284, 10.448], [3.225, 1.662, 9.78], [7.682, 7.48, 9.421], [9.747, 3.645, 5.49], [7.304, 3.575, 8.583], [9.928, 2.061, 5.87], [8.556, 5.019, 12.806], [10.123, 0.509, 18.81], [4.35, 5.27, 8.898], [6.373, 3.944, 7.289], [4.415, 7.999, 11.973], [0.784, 9.171, 7.657], [3.167, 4.187, 8.779], [2.041, 5.634, 11.921], [0.938, 4.457, 12.187], [6.188, 0.344, 5.76], [8.029, 0.079, 7.605], [1.421, 7.861, 8.343], [0.149, 3.47, 11.121], [2.064, 2.247, 7.531], [4.922, 0.519, 8.112], [5.978, 2.036, 12.014], [10.311, 8.581, 6.52], [8.949, 4.845, 6.271], [3.718, 6.763, 8.978], [2.298, 8.532, 10.624], [6.673, 9.412, 11.828], [8.501, 4.555, 9.13], [4.612, 0.858, 9.654], [1.906, 10.106, 6.974], [2.13, 1.106, 6.397], [8.91, 1.178, 11.549], [5.07, 1.144, 6.612], [5.334, 5.141, 7.63], [5.457, 8.765, 10.979], [2.675, 9.727, 13.01], [5.707, 1.744, 10.442], [7.799, 5.904, 9.644], [7.746, 10.481, 5.999], [3.649, 1.097, 5.814], [9.071, 6.394, 5.766], [5.207, 4.988, 10.227], [5.66, 3.563, 12.386], [9.815, 1.931, 7.499], [0.899, 1.515, 5.399], [4.923, 1.144, 12.948], [9.45, 4.824, 7.828], [9.256, 0.728, 8.438], [8.181, 7.773, 7.926], [7.981, 8.925, 5.56], [6.146, 6.116, 12.421], [7.554, 1.763, 12.237], [8.751, 1.072, 5.282], [2.829, 8.357, 12.149], [6.15, 7.917, 9.773], [1.116, 3.078, 9.899], [1.053, 6.85, 16.795], [7.047, 9.083, 24.289], [5.298, 7.41, 19.452], [8.797, 6.499, 23.19], [5.294, 1.247, 23.187], [3.522, 4.881, 20.569], [5.295, 6.496, 23.191], [8.758, 8.9, 20.855], [7.051, 4.758, 20.639], [10.417, 0.529, 16.187], [8.514, 4.123, 14.56], [8.706, 9.249, 17.119], [1.794, 10.378, 24.658], [1.887, 3.651, 20.458], [0.05, 5.09, 22.71], [1.778, 6.132, 21.021], [0.046, 9.086, 24.289], [1.795, 6.497, 23.194], [0.042, 10.34, 22.705], [1.754, 0.814, 21.044], [7.177, 0.453, 16.006], [3.543, 10.335, 22.703], [0.046, 3.834, 24.291], [7.046, 2.36, 22.899], [1.793, 2.684, 24.715], [5.277, 6.265, 21.106], [5.243, 2.29, 19.409], [5.442, 1.01, 21.035], [8.8, 6.204, 21.026], [8.797, 7.935, 24.716], [6.794, 3.086, 15.025], [5.295, 10.376, 24.66], [7.052, 10.003, 20.651], [0.046, 7.616, 22.899], [1.614, 4.143, 17.304], [2.098, 1.627, 17.478], [8.793, 10.376, 24.664], [3.437, 10.059, 20.646], [8.797, 1.248, 23.189], [3.546, 9.083, 24.288], [8.724, 7.344, 19.351], [1.795, 7.937, 24.718], [3.731, 6.166, 19.031], [10.377, 8.52, 19.012], [7.047, 10.333, 22.704], [3.545, 7.61, 22.902], [0.104, 3.077, 19.032], [5.265, 8.938, 20.825], [7.034, 3.201, 19.292], [3.446, 10.26, 17.374], [0.045, 2.368, 22.896], [8.818, 2.228, 19.32], [10.481, 5.815, 18.986], [7.046, 7.61, 22.9], [8.792, 5.126, 24.661], [0.097, 9.963, 20.62], [8.742, 0.966, 20.973], [8.383, 2.573, 17.218], [5.296, 2.684, 24.714], [3.542, 5.083, 22.708], [0.159, 4.668, 20.637], [3.638, 3.44, 18.893], [7.043, 5.084, 22.705], [3.544, 2.361, 22.9], [5.293, 5.125, 24.663], [3.544, 3.832, 24.291], [8.797, 2.684, 24.717], [1.793, 1.249, 23.186], [5.504, 9.37, 17.105], [5.296, 7.935, 24.714], [7.046, 3.832, 24.289], [1.795, 5.127, 24.67], [9.624, 2.526, 14.381], [10.369, 9.969, 17.423], [3.903, 0.723, 19.037], [2.378, 1.826, 14.05], [7.069, 9.903, 17.426], [3.686, 8.739, 18.781], [6.942, 2.152, 16.404], [10.323, 5.812, 17.111], [3.546, 5.087, 12.192], [1.819, 8.86, 20.653], [8.256, 7.709, 12.996], [5.217, 3.752, 20.862], [0.763, 2.572, 15.543], [1.915, 3.027, 18.482], [7.048, 8.584, 19.005], [7.413, 5.902, 14.818], [3.834, 0.091, 15.381], [7.114, 0.589, 18.79], [2.024, 7.058, 12.758], [8.873, 3.685, 20.799], [5.496, 2.193, 17.295], [6.934, 6.108, 19.157], [1.602, 9.437, 17.36], [1.838, 7.42, 18.946], [8.913, 6.673, 17.283], [3.468, 0.611, 13.814]]}, "structure_after_r2SCAN": {"cell_angstrom": [10.5, 10.5, 30.0], "elements": "Si O Si Si Si O O O O Si O O Si O O O O O Si O O Si O O Si Si O Si O Si O O O O Si O O Si O Si O O O Si Si O Si Si Si O Si O O O Si O O O O O O O O Si O O O O O Si O O O Hf Hf Hf Hf Hf Hf O Hf O Hf O O O O O Hf Hf O O O O Hf O O O Hf O O O O O Hf O O O O Hf Hf Hf Hf O O O O O O O O Hf O Hf O O O Hf O O O O Hf O O O O Hf O Hf O O Hf O O V O O V O V V O O O O Y V O O O O O O O O O Y O V", "tags": "11110110001110111110001100100110001001000111100100111100011001000011011112122121111121212221122221111212121121221211221111211221112211222222122211111111111111111111111111", "positions_angstrom": [[8.21, 8.801, 11.925], [9.127, 10.113, 12.185], [5.134, 4.903, 11.854], [2.288, 7.292, 9.554], [8.864, 7.868, 6.441], [10.199, 2.047, 11.851], [1.706, 6.005, 10.368], [5.533, 2.681, 6.778], [7.373, 4.471, 6.139], [2.384, 2.802, 8.994], [10.321, 4.429, 15.84], [9.333, 3.977, 10.364], [7.598, 6.11, 13.31], [10.433, 10.126, 8.669], [4.524, 9.888, 10.363], [8.74, 1.095, 9.925], [8.647, 8.242, 10.463], [3.247, 1.672, 9.784], [7.7, 7.458, 9.416], [9.747, 3.645, 5.49], [7.304, 3.575, 8.583], [9.928, 2.061, 5.87], [8.596, 4.883, 12.836], [10.47, 0.15, 18.924], [4.35, 5.27, 8.898], [6.373, 3.944, 7.289], [4.427, 7.878, 11.891], [0.784, 9.171, 7.657], [3.167, 4.187, 8.779], [2.043, 5.569, 11.907], [0.925, 4.411, 12.181], [6.188, 0.344, 5.76], [8.029, 0.079, 7.605], [1.421, 7.861, 8.343], [0.138, 3.419, 11.119], [2.064, 2.247, 7.531], [4.922, 0.519, 8.112], [5.999, 1.944, 12.028], [10.311, 8.581, 6.52], [8.949, 4.845, 6.271], [3.718, 6.763, 8.978], [2.273, 8.493, 10.654], [6.66, 9.317, 11.834], [8.508, 4.539, 9.129], [4.607, 0.823, 9.656], [1.906, 10.106, 6.974], [2.13, 1.106, 6.397], [8.917, 1.107, 11.556], [5.07, 1.144, 6.612], [5.334, 5.141, 7.63], [5.457, 8.712, 10.939], [2.785, 9.594, 13.08], [5.733, 1.649, 10.46], [7.82, 5.886, 9.659], [7.746, 10.481, 5.999], [3.649, 1.097, 5.814], [9.071, 6.394, 5.766], [5.203, 4.984, 10.244], [5.62, 3.457, 12.385], [9.815, 1.931, 7.499], [0.899, 1.515, 5.399], [5.005, 1.01, 12.986], [9.45, 4.824, 7.828], [9.256, 0.728, 8.438], [8.181, 7.773, 7.926], [7.981, 8.925, 5.56], [6.153, 5.973, 12.525], [7.575, 1.706, 12.264], [8.751, 1.072, 5.282], [2.861, 8.261, 12.15], [6.162, 7.892, 9.73], [1.119, 3.053, 9.907], [1.333, 6.572, 16.861], [7.369, 8.604, 24.387], [5.624, 7.013, 19.543], [9.119, 6.02, 23.288], [5.616, 0.768, 23.286], [3.832, 4.48, 20.656], [5.617, 6.018, 23.289], [9.064, 8.468, 20.946], [7.365, 4.355, 20.739], [10.708, 0.252, 16.317], [8.692, 4.01, 14.607], [9.054, 8.918, 17.198], [2.116, 9.899, 24.756], [2.197, 3.239, 20.506], [0.372, 4.612, 22.809], [2.083, 5.696, 21.12], [0.368, 8.607, 24.388], [2.117, 6.018, 23.292], [0.364, 9.861, 22.804], [2.073, 0.376, 21.138], [7.581, 0.187, 16.117], [3.865, 9.856, 22.802], [0.368, 3.355, 24.39], [7.368, 1.882, 22.998], [2.115, 2.205, 24.813], [5.609, 5.832, 21.195], [5.546, 1.903, 19.515], [5.76, 0.576, 21.116], [9.147, 5.769, 21.114], [9.119, 7.456, 24.815], [7.059, 2.884, 15.166], [5.617, 9.897, 24.758], [7.378, 9.597, 20.731], [0.368, 7.137, 22.998], [1.887, 3.855, 17.38], [2.415, 1.327, 17.548], [9.115, 9.898, 24.762], [3.769, 9.643, 20.722], [9.119, 0.769, 23.287], [3.868, 8.605, 24.386], [9.048, 6.966, 19.453], [2.117, 7.458, 24.816], [4.039, 5.794, 19.148], [10.7, 8.158, 19.103], [7.369, 9.855, 22.802], [3.867, 7.131, 23.0], [0.4, 2.736, 19.084], [5.589, 8.51, 20.922], [7.346, 2.806, 19.419], [3.77, 9.942, 17.445], [0.367, 1.889, 22.995], [9.142, 1.841, 19.436], [10.79, 5.467, 19.054], [7.368, 7.131, 22.999], [9.114, 4.647, 24.759], [0.432, 9.545, 20.711], [9.061, 0.534, 21.075], [8.697, 2.312, 17.34], [5.618, 2.205, 24.812], [3.864, 4.604, 22.806], [0.462, 4.285, 20.708], [3.963, 3.091, 18.956], [7.365, 4.605, 22.804], [3.866, 1.882, 22.998], [5.615, 4.646, 24.762], [3.866, 3.353, 24.389], [9.119, 2.206, 24.815], [2.115, 0.77, 23.284], [5.831, 9.135, 17.147], [5.618, 7.456, 24.812], [7.368, 3.353, 24.387], [2.117, 4.648, 24.769], [9.759, 2.375, 14.435], [10.698, 9.638, 17.509], [4.18, 0.373, 19.133], [2.514, 1.636, 14.169], [7.412, 9.581, 17.497], [4.033, 8.373, 18.827], [7.279, 1.878, 16.495], [10.618, 5.52, 17.185], [3.535, 4.993, 12.192], [2.164, 8.432, 20.728], [8.245, 7.591, 12.991], [5.516, 3.331, 20.966], [0.882, 2.325, 15.627], [2.227, 2.712, 18.538], [7.353, 8.222, 19.046], [7.545, 5.77, 14.88], [4.052, -0.125, 15.437], [7.472, 0.227, 18.892], [2.048, 6.978, 12.77], [9.2, 3.263, 20.911], [5.842, 1.82, 17.398], [7.269, 5.728, 19.272], [1.929, 9.119, 17.443], [2.172, 7.052, 18.996], [9.202, 6.367, 17.378], [3.61, 0.436, 13.9]]}, "run_times": ["melt and quench of 2 cells with the learned potential PET-MAD, 64 runs (170 atoms): 2,615 to 6,395 s each on 4 vCPUs (AMD EPYC, Intel Xeon).", "r²SCAN relaxation, 128 runs (170 atoms): 99 to 728 s each on 16 vCPUs (AMD EPYC, Intel Xeon).", "HSE06 single point, 4 runs (170 atoms): 606 to 1,028 s each on 16 vCPUs (AMD EPYC, Intel Xeon)."]}